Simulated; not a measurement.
{"formula": "K2NpSbSe4", "space_group": "P2/m", "property": "a calculation that gave no result", "of": {"calculation": "an absorption spectrum", "settings": {"gap": "HSE06", "wavelength": 589, "thickness": 500}}, "method": {"name": "an absorption spectrum, for the crystal as relaxed in r²SCAN+rVV10", "program": "dft"}, "notes": ["The remaining notes are on the crystal's structure and ground state.", "A partly filled 5f shell has several states in r²SCAN, and a calculation can end in one that is up to 0.1 eV per atom above the lowest, with another gap and another ranking of the magnetic orders.", "The ground state's moments on neptunium are the spins alone, without the orbital moments that spin–orbit coupling brings. The real moments on neptunium, and their order, may be quite different, or they may vanish.", "The ground state leaves out spin–orbit coupling, which may narrow its gap.", "r²SCAN+rVV10 can choose the wrong magnetic order, or give one to a crystal that really has none."], "caution": "The crystal's structure or ground state is in some doubt; see the notes after the results.", "structure": {"cell": {"a": 7.396, "b": 4.245, "c": 7.936, "beta": 107.95}, "sites": [["K", "1a", 0, 0, 0], ["K", "1e", 0.5, 0.5, 0], ["Np", "1f", 0, 0.5, 0.5], ["Sb", "1g", 0.5, 0, 0.5], ["Se", "2m", 0.2414, 0, 0.711], ["Se", "2n", 0.2668, 0.5, 0.2891]], "relaxed_in": "r²SCAN+rVV10", "starting_structure": "a calculated one from the Alexandria database"}, "ground_state": {"method": "r²SCAN+rVV10", "program": "dft", "energy_above_hull_meV_per_atom": 13, "magnetic_order": "ferromagnetic", "kind_of_order_is_decided_in_this_method": false}, "notes_on_the_results": {"notes": ["The electrons settled in another state when the spectrum was calculated.", "The remaining notes are on the crystal's structure and ground state.", "The magnetic order is undecided, since the states that were compared may fill their orbitals differently.", "In r²SCAN+rVV10, a gap as narrow as this crystal's is often half the real one, or less."]}, "run_times": {"this_calculation": ["r²SCAN+rVV10 single point with independent-particle optics (8 atoms, 168 k-points, 1 k-point for the optics, 23 empty bands, spin-polarised): 6.8 min on 16 vCPUs (Intel Xeon)."]}}